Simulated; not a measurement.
{"formula": "V3Mo3Sb2", "space_group": "R32", "property": "surface energy and work function", "of": {"face": "(1 1 -2 0)", "terminations": ["2 Sb, with 2 V at 0.90 Å beneath it as cut", "2 Mo, with VMo at 0.92 Å beneath it as cut"]}, "method": {"name": "r²SCAN on a slab", "program": "dft", "known_error": "In our r²SCAN tests, work functions were 0.2 eV too low on average and up to 0.7 (37 faces of 16 crystals), and five elements' mean surface energies within 21% of measurement; compounds' are untested."}, "notes": ["The surface stress is rough: in our test on one face of a metal, it went from 0.8 to 1.9 N/m with the mesh and the thickness.", "The cut breaks 22.7 Mo–Sb (2.79 to 2.83 Å), 17.0 V–Mo (2.50 to 3.08 Å), 11.4 V–Sb (2.75 to 2.79 Å), 5.7 Mo–Mo (3.03 Å) and 5.7 V–V (3.11 Å) bonds per nm², for the two new faces together.", "The slab's two sides differ, so its energy and stress are their means, and any pair of numbers is in the order of the terminations.", "The slab is bare and stoichiometric. A learned potential (PET-OMat) chose its cut and starting positions, from which r²SCAN relaxed it, with its middle held. A reconstruction may have been missed, and no other thickness was tried.", "The values leave out spin–orbit coupling."], "structure": {"cell": {"a": 7.067, "c": 8.635}, "sites": [["V", "9d", 0.2537, 0, 0], ["Mo", "9e", 0.7528, 0, 0.5], ["Sb", "6c", 0, 0, 0.2422]], "relaxed_in": "r²SCAN", "starting_structure": "a guess, made by putting other elements into another crystal's structure, and relaxing or resizing it with learned potentials", "slab": {"atoms": 24, "thickness_A": 10.6, "surface_cell": {"a": 4.99, "b": 7.06, "gamma": 90.1}}}, "values": {"mean_surface_energy_J_per_m2": 2.21, "work_function_eV": [4.59, 4.12], "mean_tensile_surface_stress_averaged_over_directions_N_per_m": 4.1, "outer_atoms_move_out_from_slab_middle_A": [{"Sb": 0.05}, {"Mo": -0.1}]}, "ground_state": {"method": "r²SCAN", "program": "dft", "energy_above_hull_meV_per_atom": 35, "magnetic_order": "none"}, "notes_on_the_results": {"notes": ["Another cut of this face gives 2.18 J/m², as the mean of its two sides."]}, "run_times": {"this_property": ["The learned potential PET-OMat, first guess at the structure, which DFT may not use (8 atoms): 7 s on 4 vCPUs (AMD EPYC).", "The learned potential PET-OMat, screening and relaxations of candidate slabs, 3 runs (at most 112 atoms): from 46 s (1 face) to 3.5 min (12 faces) on 16 vCPUs (AMD EPYC), summing to 5.0 min.", "r²SCAN relaxation in a fixed cell, 5 runs (cell with vacuum): from 52 s (24 atoms, 48 k-points, 8 steps) to 2.5 min (48 atoms, 36 k-points, 6 steps) on 16 vCPUs, summing to 8.3 min.", "r²SCAN single point, 8 runs: from 51 s (8 atoms, 1,672 k-points) to 2.9 min (48 atoms, 64 k-points, cell with vacuum) on 16 vCPUs (Intel Xeon), summing to 12 min.", "r²SCAN single point (8 atoms, 1,573 k-points): 95 s on 4 vCPUs (Intel Xeon).", "Together these used 6.8 vCPU-hours.", "These runs were for 5 cuts of its faces together."]}}